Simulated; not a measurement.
{"formula": "MgHgSn2P4", "space_group": "I-4", "property": "point defect", "of": {"defect": "Hg on Mg's site"}, "method": {"name": "r²SCAN+rVV10 supercell at one k-point, searched from several starting structures in PBEsol, corrected for its size, and set against HSE06's band edges", "program": "VASP 6.6.1, with our DFT code for the band edges and the permittivity, and pydefect 0.10.1 for the correction"}, "notes": ["Charges from +2 to −2 were calculated, in a supercell of 48 atoms whose images lie 10.9 Å apart. There, at one mean-value k-point, away from Γ, VASP relaxed 17 defect structures with PBEsol, and then, with r²SCAN+rVV10, the best at each charge that the defect held. A relaxation stops, often at its first step in the second functional, once it is predicted to gain under 4 meV more in the first or 8 meV in the second, and that gain is counted. One that runs out of steps may have up to 50 meV left. The size correction (after Kumagai and Oba) uses a static permittivity of 13.6 to 13.9 by axis.", "An electron that might trap itself beside it wasn't sought. Only the nearest neighbours are listed, so longer bonds may be left out.", "The remaining notes are on the crystal's structure and ground state.", "Without spin–orbit coupling, a narrow gap in r²SCAN+rVV10 of a compound of Sb, Te, Hg or Tl can be too wide as well as too narrow."], "caution": "Some of these results are doubtful; see the notes after them.", "structure": {"cell": {"a": 5.889, "c": 11.505}, "sites": [["Mg", "2a", 0, 0, 0], ["Hg", "2c", 0, 0.5, 0.25], ["Sn", "2b", 0, 0, 0.5], ["Sn", "2d", 0, 0.5, 0.75], ["P", "8g", 0.2457, 0.2527, 0.6237]], "relaxed_in": "r²SCAN+rVV10", "starting_structure": "a calculated one from the Open Quantum Materials Database"}, "values": {"host_band_gap_eV": 1.35, "stable_charges": [0], "transition_levels": [], "formation_energy_with_fermi_level_at_valence_band_top_eV": {"0": 0.16}, "formation_energy_with_fermi_level_in_mid_gap_eV": 0.16, "growth_for_these_energies": {"favours_the_defect": "most", "chemical_potentials_from_elements_at_0_K_eV": {"Hg": 0.0, "Mg": -1.48}, "in_equilibrium_with": ["the phases into which the crystal would decompose, in its place", "elemental Hg", "elemental Sn", "solid MgP₄ from the Materials Project", "solid SnP from our own calculations"]}, "opposite_growth": {"chemical_potentials_from_elements_at_0_K_eV": {"Hg": 0.0, "Mg": -1.25}, "in_equilibrium_with": ["the phases into which the crystal would decompose, in its place", "elemental Hg", "elemental Sn", "solid MgP₄ from the Materials Project", "solid MgSnP₂ from the Materials Project"], "adds_to_formation_energy_eV": 0.22}}, "ground_state": {"method": "r²SCAN+rVV10", "program": "our DFT code", "energy_above_hull_meV_per_atom": 43, "magnetic_order": "none"}, "notes_on_the_results": {"notes": ["Aligned by the mean electrostatic potential, HSE06's valence-band top lies 0.23 eV below r²SCAN+rVV10's, and its conduction-band bottom 0.13 eV above r²SCAN+rVV10's, whose gap is 0.98 eV with the supercell's settings. These values leave out spin–orbit coupling, which narrows the ground state's gap by 0.02 eV. Unless it is said below, a deep level stays put while those edges move, so its depth changes by that edge's shift.", "The defect is neutral at every Fermi level, with no level in the gap.", "At a charge of 0, it has 4 P at 2.54 Å, where Mg had 4 P at 2.53 Å.", "These energies put the crystal 43 meV per atom above its competing phases of other formulas, so it is taken as level with them, which narrows the chemical potentials' range or fixes them.", "These numbers aren't settled, and are only for information. With the Fermi level at the valence-band top, the formation energy came out at 1.90 eV at a charge of +2 and 2.18 eV at +1."], "on_the_method": {"known_error": "This sort of defect wasn't checked systematically, but donors' levels deeper than 0.1 eV were 0.4 eV from measured ones on average, and anion vacancies' 0.6 eV; formation energies were 0.5 eV off for Schottky and Frenkel pairs, nearly all in halides, and a like calculation of neutral oxygen vacancies was 0.8 eV off."}}, "run_times": {"this_property": ["Our DFT code, r²SCAN single point, 2 runs (8 atoms): 6 s (4×4×4 k-mesh) and 10 s (200 k-points) on 4 vCPUs (AMD EPYC).", "Our DFT code, r²SCAN single point with band energies, 2 runs (8 atoms, 4×4×4 k-mesh): 6 s (bands at 18 k-points) and 11 s (bands at 62 k-points) on 4 vCPUs (AMD EPYC).", "Our DFT code, HSE06 single point with band energies (8 atoms, 75 k-points, bands at 2 k-points): 27 s on 16 vCPUs (AMD EPYC 9R45).", "Our DFT code, r²SCAN single point with band energies (8 atoms, 5×5×5 k-mesh, bands at 4 k-points): 28 s on 4 vCPUs (AMD EPYC 7R43).", "Our DFT code, r²SCAN DFPT Γ-point phonons, permittivity and Born charges with their ground state (8 atoms, 128 k-points, 9×9×9 k-mesh for the density and further k-points of its own for the field's response): 85 s on 16 vCPUs (Intel Xeon).", "pydefect, finite-size charge corrections, 15 runs: 2 to 3 s each on 4 vCPUs (AMD EPYC), summing to 31 s.", "Its runs, timed or not, include those on the perfect crystal, and any on an element, but not those behind its hull of competing phases."]}}